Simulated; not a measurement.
{"formula": "CoAsS", "space_group": "Pmn2_1", "property": "point defect", "of": {"defect": "O on S's site"}, "method": {"name": "HSE06 supercell at one k-point, with the atoms held where r²SCAN left them after a search in PBEsol, and corrected for its size", "program": "VASP 6.6.1, with our DFT code for the band gap and the permittivities, and pydefect 0.10.1 for the correction", "known_error": "This sort of defect wasn't checked systematically, but donors' levels deeper than 0.1 eV were 0.3 eV from measured ones on average, and anion vacancies' 0.5 eV; those tests had no host whose gap r²SCAN closes."}, "notes": ["VASP then ran HSE06 on one of the defect's structures and on the perfect cell, with the atoms held. Those are the states that were stable in r²SCAN or might become so, and the hybrid hasn't tested any other charge. The valence-band top is the perfect cell's highest level, moved by r²SCAN's step from its k-point to the true top, and the gap of 0.8 eV is HSE06's by our DFT code.", "An electron that might trap itself beside it wasn't sought. Only the nearest neighbours are listed, so longer bonds may be left out.", "HSE06 may make the gap of a non-magnetic compound of Co far too wide, as it does pyrite's by over 1 eV, so levels may lie nearer one edge or both than is given."], "caution": "Some of these results are doubtful; see the notes after them.", "values": {"host_band_gap_eV": 0.82, "stable_charges": [0], "transition_levels": []}, "structure": {"cell": {"a": 3.467, "b": 4.585, "c": 5.546}, "sites": [["Co", "2a", 0, 0.2388, 0], ["As", "2a", 0, 0.4585, 0.3758], ["S", "2a", 0, 0.0512, 0.6258]], "relaxed_in": "r²SCAN", "starting_structure": "a measured one from the Crystallography Open Database"}, "ground_state": {"method": "r²SCAN", "program": "our DFT code", "energy_above_hull_meV_per_atom": 0, "magnetic_order": "none"}, "notes_on_the_results": {"notes": ["Charges from +2 to −2 were calculated, in a supercell of 60 atoms whose images lie 10.0 Å apart. There, at one mean-value k-point, away from Γ, VASP relaxed 15 defect structures with PBEsol, and then, with r²SCAN, the best at each charge that the defect held. A relaxation stops, often at its first step in the second functional, once it is predicted to gain under 4 meV more in the first or 8 meV in the second, and that gain is counted. One that runs out of steps may have up to 50 meV left. The size correction (after Kumagai and Oba) uses a static permittivity of 20 to 23 by axis. That permittivity may not be converged.", "The defect is neutral at every Fermi level, with no level found in the gap. No positive state was found to be stable in the gap. No negative state was found to be stable in the gap.", "Counting from the valence-band top, the study from r²SCAN's energies, in the same gap, has no level in the gap.", "At a charge of 0, it has 1 As at 1.86 Å and 3 Co at 2.17 to 2.47 Å, where S had 3 Co at 2.25 to 2.29 Å and 1 As at 2.33 Å, and lies 0.3 Å off the site.", "In r²SCAN the crystal's bands meet or nearly do, so its step to the valence-band top is rough.", "The remaining notes are on the crystal's structure and ground state.", "The crystal's relaxation began in space group P2_1 with 6 atoms in the primitive cell, and ended within 0.03 Å of the higher symmetry of space group Pmn2_1.", "In r²SCAN, a gap as narrow as this crystal's is often half the real one, or less."]}, "run_times": {"this_property": ["Our DFT code, r²SCAN single point (6 atoms, 96 k-points): 7 s on 4 vCPUs (AMD EPYC).", "Our DFT code, HSE06 single point with band energies (6 atoms, 192 k-points, bands at 5 k-points): 79 s on 16 vCPUs (AMD EPYC).", "Our DFT code, HSE06 single point (6 atoms, 192 k-points): 46 s on 16 vCPUs (AMD EPYC).", "Our DFT code, r²SCAN single point with band energies (6 atoms, 250 k-points, bands at 4 k-points): 9 s on 4 vCPUs (AMD EPYC).", "Our DFT code, r²SCAN DFPT Γ-point phonons, permittivity and Born charges with their ground state (6 atoms, 240 k-points, further k-points of its own for the field's response): 31 s on 16 vCPUs (AMD EPYC).", "pydefect, finite-size charge corrections, 12 runs: 2 s each on 4 vCPUs (AMD EPYC), summing to 24 s.", "Its runs, timed or not, include those on the perfect crystal, and the semilocal search for the defect's structures."]}}